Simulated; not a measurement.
{"formula": "C10H8N2S", "space_group": "P-1", "property": "relaxed structure and formation energy", "method": {"name": "r²SCAN+rVV10", "program": "dft", "known_error": "On molecular and organic crystals with hydrogen in our tests, none with a Hubbard U, it put 14 formation energies 0.1 eV per atom below their measured enthalpies, and made volumes 5% too small, on average. Its competing phases and elements may have used any of our builds. Put on one zero, their energies agreed within 0.13 meV per atom in nine of ten, but about one magnetic run in fifty ended in another state."}, "notes": ["The hull is built from a list of measured and predicted phases of these elements, in the same method. Most of those were relaxed by a learned potential and then loosely by DFT, which in a few left the potential's cell as it was.", "The formation energy leaves out zero-point energy, which matters with so much hydrogen.", "The cohesive energy is relative to free atoms, and not to free molecules.", "An organic compound can lie far above the hull and still keep, since its bonds change only over high barriers.", "The groups are judged by their atoms' distances, and leave out bonds to metals.", "A label such as C1 counts that element's sites, in the structure's order.", "The formation energy is relative to graphite, H₂ molecules, N₂ molecules and orthorhombic S₈.", "Our list of phases has no other structure of this formula, so none was compared.", "In a crystal of molecules, the gap in r²SCAN+rVV10 was typically 35 to 45% narrower than by G₀W₀ in our tests."], "values": {"formation_energy_eV_per_atom": 0.055, "energy_above_hull_meV_per_atom": 253, "cohesive_energy_eV_per_atom": 5.11, "band_gap_eV": 3.21, "gap_is_direct": false, "least_direct_gap_eV": 3.38, "density_g_per_cm3": 1.49, "volume_Å3_per_atom": 9.97, "magnetic_order": "none", "covalent_groups_of_non_metals_per_formula_unit": {"C10H8N2S": 1}, "dimensions_of_bonding": 0, "is_polar": false, "nearest_neighbours_Å": {"C–H": 1.08, "C–N": 1.33, "C–C": 1.39, "C–S": 1.76}, "neighbours": {"C1, C4, C7 and C10": "1 H at 1.08 Å and 2 C at 1.39 to 1.40 Å (C–C–C 118 to 119°)", "C2, C3, C5 and C9": "1 H at 1.09 Å, 1 N at 1.33 to 1.34 Å and 1 C at 1.39 Å (N–C–C 123 to 124°)", "C6 and C8": "2 C at 1.39 to 1.40 Å (118 to 119° apart) and 1 S at 1.76 to 1.77 Å", "H1, H2, H3, H4, H5, H6, H7 and H8": "1 C at 1.08 to 1.09 Å", "N1 and N2": "2 C at 1.33 to 1.34 Å (117 to 118° apart)", "S": "2 C at 1.76 and 1.77 Å (103° apart)"}, "lowest_mixture_of_other_formulas": [{"formula": "(NH4)2S", "space_group": "Fm-3m", "share_of_atoms": 0.524, "formation_energy_eV_per_atom": -0.377, "structure_is_from": "OQMD"}, {"formula": "C", "share_of_atoms": 0.476}], "energy_above_that_mixture_meV_per_atom": 253}, "measured": ["Measured at 120 K: a = 5.628 Å, b = 8.359 Å, c = 10.300 Å, α = 104.65°, β = 105.30° and γ = 98.33° (Chemistry of Materials, 2004; COD 4000459). The relaxed volume is 5.0% smaller. In the measured cell, the relaxed fractional coordinates put every atom but H within 0.06 Å of its measured place, and every H within 0.23 Å. A measured place of H is often rough, above all where it was found with X-rays, which hardly see H and put it too near the atom that it is bonded to.", "Measured: volume 10.49 Å³/atom (120 K, diffraction)."], "structure": {"cell": {"a": 5.575, "b": 8.06, "c": 10.296, "alpha": 105.11, "beta": 105.92, "gamma": 97.87}, "sites": [["C", "2i", 0.0085, 0.4172, 0.2344], ["C", "2i", 0.0652, 0.7484, 0.5756], ["C", "2i", 0.1145, 0.9139, 0.1996], ["C", "2i", 0.1773, 0.8523, 0.0773], ["C", "2i", 0.2028, 0.4249, 0.3552], ["C", "2i", 0.2348, 0.6824, 0.7915], ["C", "2i", 0.2731, 0.765, 0.6937], ["C", "2i", 0.3862, 0.7734, 0.0852], ["C", "2i", 0.444, 0.8295, 0.3335], ["C", "2i", 0.4779, 0.2385, 0.7827], ["H", "2i", 0.0478, 0.0242, 0.8047], ["H", "2i", 0.0471, 0.4861, 0.1623], ["H", "2i", 0.0897, 0.8148, 0.4991], ["H", "2i", 0.0642, 0.8655, 0.9784], ["H", "2i", 0.3144, 0.2989, 0.7693], ["H", "2i", 0.3949, 0.5013, 0.3789], ["H", "2i", 0.4595, 0.842, 0.7091], ["H", "2i", 0.4505, 0.1781, 0.5634], ["N", "2i", 0.1694, 0.3436, 0.449], ["N", "2i", 0.2427, 0.9042, 0.3267], ["S", "2i", 0.4976, 0.699, 0.941]], "relaxed_in": "r²SCAN+rVV10", "before_relaxation": {"source": "a measured one from the Crystallography Open Database", "space_group": "P-1", "cell": {"a": 5.628, "b": 8.359, "c": 10.3, "alpha": 104.65, "beta": 105.3, "gamma": 98.33}, "sites": [["C", "2i", 0.01, 0.4203, 0.2369], ["C", "2i", 0.0581, 0.7494, 0.5772], ["C", "2i", 0.1214, 0.9131, 0.1991], ["C", "2i", 0.1796, 0.8507, 0.0758], ["C", "2i", 0.2032, 0.4271, 0.3561], ["C", "2i", 0.2283, 0.6802, 0.7895], ["C", "2i", 0.2641, 0.7656, 0.6941], ["C", "2i", 0.3829, 0.7721, 0.0827], ["C", "2i", 0.4459, 0.8301, 0.3313], ["C", "2i", 0.4818, 0.2388, 0.7862], ["H", "2i", 0.016, 0.037, 0.805], ["H", "2i", 0.039, 0.485, 0.173], ["H", "2i", 0.079, 0.81, 0.511], ["H", "2i", 0.083, 0.86, 0.993], ["H", "2i", 0.336, 0.293, 0.7745], ["H", "2i", 0.37, 0.495, 0.379], ["H", "2i", 0.424, 0.832, 0.708], ["H", "2i", 0.466, 0.174, 0.579], ["N", "2i", 0.1731, 0.3439, 0.449], ["N", "2i", 0.2492, 0.905, 0.3263], ["S", "2i", 0.4894, 0.6939, 0.937]]}}, "notes_on_the_results": {"notes": ["DFT reaches this structure both by itself and after a learned potential has taken the relaxation's first steps. No distortion of lower symmetry was looked for, except any that an order of spins or orbitals brings, so the crystal may be unstable against one.", "The strongest bonds, judged by their lengths, form separate C₁₀H₈N₂S groups, and the shortest contact between those is H–H at 2.35 Å. Between atoms other than H it is C–C at 3.31 Å.", "No moments survive from a start with parallel spins.", "The band gap is indirect, from the zone-boundary point k = (−0.5, 0.5, 0.5) to the zone-boundary point k = (0, 0.5, 0). The least direct gap lies at a point near k = (−0.38, 0.45, 0.27). Here k is in the reciprocal axes of the conventional cell."]}, "run_times": {"relaxation_and_ground_state": ["The learned potential PET-MAD, first guess at the structure, which DFT may not use (42 atoms): 19 s on 4 vCPUs (Intel Xeon).", "r²SCAN+rVV10 single point, 2 runs (42 atoms, 24 k-points, spin-polarised): 9 to 10 s each on 16 vCPUs (AMD EPYC).", "r²SCAN+rVV10 relaxation, 4 runs (42 atoms): from 9 s (24 k-points, 2 steps) to 20 s (96 k-points, 2 steps) on 16 vCPUs (AMD EPYC), summing to 65 s.", "r²SCAN+rVV10 single point with band energies, 3 runs (42 atoms, 24 k-points): from 8 s (bands at 30 k-points) to 14 s (bands at 114 k-points) on 16 vCPUs (AMD EPYC), summing to 35 s.", "Together these used 33 vCPU-minutes."]}}